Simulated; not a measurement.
{"formula": "Zn5Te4Se", "space_group": "P3m1", "property": "orbital make-up of the electronic states", "method": {"name": "r²SCAN+rVV10, with Löwdin's projections of the states", "program": "our DFT code", "known_error": "In our tests on 61 crystals, our DFT code and VASP agreed within 0.05 eV on a centre and 1 point on a share nine times in ten, but another choice of orbitals often changes a share by 10 to 60% of itself, and typically moves a centre by 0.1 eV, or by 0.3 for an early metal's d and 0.7 for a metal's p."}, "notes": ["Our DFT code projects the states on free atoms' orbitals, made orthogonal by Löwdin's method, and our own script averages over energy, so counts and shares are approximate.", "A shell's centre is the mean energy of the middle 80% of its filled states, over all its element's atoms, and its marks are the means around their 10% and 90% points. Its count includes its share of the bonds, so a formally empty shell has one too.", "In our tests against measurement (in arXiv:1505.05245 and arXiv:2007.11150), r²SCAN put the d states of Zn and Cd 1.6 to 3.2 eV too high.", "Energies are from the valence-band top, and states are counted down to −17 eV. A shell may have gaps between its marks, so its centre is a mean and needn't be a level. Weight in a distant band can pull a mark far out, and the centre too.", "The shares of the highest filled and the lowest empty state are means over any states that are degenerate with them. Those within 0.3 eV can differ, since a flatter band nearby can outweigh that state.", "These states are calculated without spin–orbit coupling, which would split Se 4p and Te 5p.", "The remaining notes are on the crystal's structure and ground state.", "Without spin–orbit coupling, a narrow gap in r²SCAN+rVV10 of a compound of Sb, Te, Hg or Tl can be too wide as well as too narrow.", "With spin–orbit coupling a gap in r²SCAN+rVV10 is usually too narrow, so it needn't be nearer the real one than the gap without."], "caution": "Some of these results are doubtful; see the notes after them.", "values": {"filled_shells": {"Zn 3d": {"electrons_per_atom": 10.0, "centre_eV": -7.06, "lower_mark_eV": -7.2, "upper_mark_eV": -6.8}, "Te 5s": {"electrons_per_atom": 1.9, "centre_eV": -11.34, "lower_mark_eV": -11.9, "upper_mark_eV": -7.9}, "Te 5p": {"electrons_per_atom": 5.1, "centre_eV": -2.61, "lower_mark_eV": -5.5, "upper_mark_eV": -1.0}, "Se 4p": {"electrons_per_atom": 5.1, "centre_eV": -3.1, "lower_mark_eV": -5.8, "upper_mark_eV": -1.5}}, "shares_within_0.3_eV_of_the_valence_band_top_percent": {"Te 5p": 90, "Zn 3d": 5, "Se 4p": 2, "the rest": 3}, "shares_within_0.3_eV_of_the_conduction_band_bottom_percent": {"Te 5p": 12, "Se 4p": 8, "Te 5s": 3, "the rest": 77}, "shares_of_the_highest_filled_state_percent": {"Te 5p": 93, "Zn 3d": 5, "Se 4p": 1, "the rest": 2}, "shares_of_the_lowest_empty_state_percent": {"Te 5p": 9, "Te 5s": 5, "Se 4p": 4, "the rest": 81}}, "structure": {"cell": {"a": 4.231, "c": 34.802}, "sites": [["Zn", "1a", 0, 0, 0], ["Zn", "1a", 0, 0, 0.193], ["Zn", "1a", 0, 0, 0.3863], ["Zn", "1a", 0, 0, 0.5911], ["Zn", "1a", 0, 0, 0.7955], ["Zn", "1b", "1/3", "2/3", 0.1024], ["Zn", "1b", "1/3", "2/3", 0.2957], ["Zn", "1b", "1/3", "2/3", 0.4888], ["Zn", "1b", "1/3", "2/3", 0.6933], ["Zn", "1b", "1/3", "2/3", 0.8978], ["Te", "1a", 0, 0, 0.0756], ["Te", "1a", 0, 0, 0.2689], ["Te", "1a", 0, 0, 0.4622], ["Te", "1a", 0, 0, 0.6666], ["Te", "1a", 0, 0, 0.8711], ["Te", "1b", "1/3", "2/3", 0.5644], ["Te", "1b", "1/3", "2/3", 0.7689], ["Te", "1b", "1/3", "2/3", 0.9733], ["Se", "1b", "1/3", "2/3", 0.1728], ["Se", "1b", "1/3", "2/3", 0.3661]], "relaxed_in": "r²SCAN+rVV10", "starting_structure": "a calculated one from the Alexandria database"}, "ground_state": {"method": "r²SCAN+rVV10", "program": "our DFT code", "energy_above_hull_meV_per_atom": 23, "magnetic_order": "none"}, "notes_on_the_results": {"notes": ["The rest of the states lies in shells that aren't named, such as most elements' outer s, or in no orbital, as between the atoms. At the conduction-band bottom it is so large that the named shells are a poor description. Most metals' empty p shells aren't projected on, so their neighbours' counts and shares take in part of that weight.", "The remaining notes are on the crystal's structure and ground state.", "The ground state's band edges weren't searched for again with spin–orbit coupling, so its gap with that may be too wide."]}, "run_times": {"this_property": ["Our DFT code, r²SCAN+rVV10 single point with density of states (20 atoms, 147 k-points, 675-point k-mesh for the density of states): 72 s on 16 vCPUs (AMD EPYC)."]}}